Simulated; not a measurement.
{"formula": "Th4SiPTe2", "space_group": "P2/m", "property": "Bader charges", "method": {"name": "r²SCAN+rVV10, with Bader's analysis of the density", "program": "our DFT code", "known_error": "In our tests on over 100 crystals, our DFT code's and VASP's mean charges of an element differed by 0.01 e in the median, and by about 0.3 e at most, in perchlorates, where our DFT code's match a calculation with all the electrons."}, "notes": ["A Bader charge is not an oxidation state: in a salt it's usually smaller, and in an alloy it also counts how the atoms share the space.", "Our own script averages the atoms' charges, and gives any maximum of the density on a bond between two like atoms of a non-metal or metalloid to those atoms.", "Electrons between the atoms, as in an electride, count as an atom's unless the density has a maximum there.", "The values leave out spin–orbit coupling."], "values": {"mean_charges_e": {"Th": 1.68, "Si": -2.03, "P": -2.05, "Te": -1.32}, "mean_basin_volumes_Å3": {"Th": 24.8, "Si": 29.2, "P": 27.4, "Te": 37.6}}, "structure": {"cell": {"a": 7.361, "b": 4.269, "c": 7.758, "beta": 108.63}, "sites": [["Th", "2m", 0.2677, 0, 0.7929], ["Th", "2n", 0.2401, 0.5, 0.209], ["Si", "1a", 0, 0, 0], ["P", "1e", 0.5, 0.5, 0], ["Te", "1f", 0, 0.5, 0.5], ["Te", "1g", 0.5, 0, 0.5]], "relaxed_in": "r²SCAN+rVV10", "starting_structure": "a calculated one from the Alexandria database"}, "ground_state": {"method": "r²SCAN+rVV10", "program": "our DFT code", "energy_above_hull_meV_per_atom": 2, "magnetic_order": "none"}, "run_times": {"this_property": ["Our DFT code, r²SCAN+rVV10 single point with Bader charges (8 atoms, 384 k-points): 20 s on 16 vCPUs (Intel Xeon)."]}}